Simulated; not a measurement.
{"series": "on hydroxylated α-Al₂O₃(0001), with 15.3 bridging OH per nm²: MoF₆ loses one F after another, the first as it arrives from the gas", "what_changes": "the number of ligands already lost", "about": "These values are gathered from the members' own records, and the series may have further members that aren't given here. A pair of members is compared in the methods that have both. The methods disagree on it if two put it in opposite orders, each by more than any stated margin, and it's otherwise too close to tell if one is within that margin. Signs are counted likewise. A percentage is null where the mean size is within the margin. Agreement between methods doesn't show that they're right.", "quantities": [{"quantity": "the barrier from the lowest earlier minimum on the surface to the saddle, in eV", "methods_and_checks": ["Plane-wave PAW DFT on slabs in the DFT code, with no zero-point terms. A learned potential proposed the structures, r²SCAN+rVV10 converged them, and any other method is a single point on those. This sort of step missed our check against measurements. Against 4 measured apparent activation energies, of silanes with silica's OH and of water with Al–CH₃, with zero-point terms added, r²SCAN+rVV10 was off by 0.27 eV on average (31% of their mean size), and too low in 2. On the same structures the error was 0.26 eV (30%) in HSE06-D3(BJ), 0.28 eV (33%) in rev-vdW-DF2, 0.48 eV (56%) in RPBE. Of 5 differences over 0.3 eV between those cases, r²SCAN+rVV10 had the right sign in 3, and was off by 0.45 eV (55%) on average. One reference was measured in supercritical CO₂, and one is our slope through two measured rates. No barrier of a metal precursor, or on a nitride, was checked. As a rough test of energies, one molecule's ligand exchanges in r²SCAN+rVV10 released this share of a whole cycle's measured heat, which includes the film's condensation: 72% for Al₂O₃. RPBE has no dispersion term, so can put a state that dispersion binds, as it does a large adsorbed molecule, far too high. The methods' agreement is therefore also counted without it."], "members": [{"member": "0", "note": "Its own record lists a doubt. Its barrier is out of a deeper well, in which a bond has already changed.", "r²SCAN+rVV10": 0.34, "HSE06-D3(BJ)": 0.19, "rev-vdW-DF2": 0.29, "RPBE": 0.18, "ωB97M-V": 0.27}, {"member": "1", "note": "Its own record lists a doubt.", "r²SCAN+rVV10": 1.4, "HSE06-D3(BJ)": 1.58, "rev-vdW-DF2": 1.46, "RPBE": 1.79, "ωB97M-V": 1.58}, {"member": "2", "note": "Its own record lists a doubt. Its largest rise ends at a product far above its lowest.", "r²SCAN+rVV10": 0.8, "HSE06-D3(BJ)": 0.79, "rev-vdW-DF2": 0.67, "RPBE": 0.61, "ωB97M-V": 0.91}], "agreement": {"margin": 0.03, "all methods but RPBE": {"on_each_member's_sign": {"agree": 3, "disagree": 0}, "on_each_pair's_order": {"agree": 3, "disagree": 0}}, "all methods": {"on_each_member's_sign": {"agree": 3, "disagree": 0}, "on_each_pair's_order": {"agree": 3, "disagree": 0}}, "HSE06-D3(BJ) against r²SCAN+rVV10": {"on_each_member's_sign": {"agree": 3, "disagree": 0}, "on_each_pair's_order": {"agree": 3, "disagree": 0}, "mean_difference": 0.00667, "mean_absolute_difference_as_percent_of_the_mean_size": 13.4, "mean_absolute_difference_in_changes_between_members_as_percent_of_their_mean_size": 31.1}, "rev-vdW-DF2 against r²SCAN+rVV10": {"on_each_member's_sign": {"agree": 3, "disagree": 0}, "on_each_pair's_order": {"agree": 3, "disagree": 0}, "mean_difference": -0.04, "mean_absolute_difference_as_percent_of_the_mean_size": 9.4, "mean_absolute_difference_in_changes_between_members_as_percent_of_their_mean_size": 17.9}, "ωB97M-V against r²SCAN+rVV10": {"on_each_member's_sign": {"agree": 3, "disagree": 0}, "on_each_pair's_order": {"agree": 3, "disagree": 0}, "mean_difference": 0.0733, "mean_absolute_difference_as_percent_of_the_mean_size": 14.2, "mean_absolute_difference_in_changes_between_members_as_percent_of_their_mean_size": 23.6}, "RPBE against r²SCAN+rVV10": {"on_each_member's_sign": {"agree": 3, "disagree": 0}, "on_each_pair's_order": {"agree": 3, "disagree": 0}, "mean_difference": 0.0133, "mean_absolute_difference_as_percent_of_the_mean_size": 29.1, "mean_absolute_difference_in_changes_between_members_as_percent_of_their_mean_size": 54.7}}}, {"quantity": "the largest rise on the whole way from the reactants to the products, any desorption included, in eV", "methods_and_checks": ["Plane-wave PAW DFT on slabs in the DFT code, with no zero-point terms. A learned potential proposed the structures, r²SCAN+rVV10 converged them, and any other method is a single point on those. This sort of step missed our check against measurements. Against 4 measured apparent activation energies, of silanes with silica's OH and of water with Al–CH₃, with zero-point terms added, r²SCAN+rVV10 was off by 0.27 eV on average (31% of their mean size), and too low in 2. On the same structures the error was 0.26 eV (30%) in HSE06-D3(BJ), 0.28 eV (33%) in rev-vdW-DF2, 0.48 eV (56%) in RPBE. Of 5 differences over 0.3 eV between those cases, r²SCAN+rVV10 had the right sign in 3, and was off by 0.45 eV (55%) on average. One reference was measured in supercritical CO₂, and one is our slope through two measured rates. No barrier of a metal precursor, or on a nitride, was checked. As a rough test of energies, one molecule's ligand exchanges in r²SCAN+rVV10 released this share of a whole cycle's measured heat, which includes the film's condensation: 72% for Al₂O₃. RPBE has no dispersion term, so can put a state that dispersion binds, as it does a large adsorbed molecule, far too high. The methods' agreement is therefore also counted without it."], "members": [{"member": "0", "note": "Its own record lists a doubt. Its barrier is out of a deeper well, in which a bond has already changed.", "r²SCAN+rVV10": 0.75, "HSE06-D3(BJ)": 0.64, "rev-vdW-DF2": 0.65, "RPBE": 0.83, "ωB97M-V": 0.61}, {"member": "1", "note": "Its own record lists a doubt.", "r²SCAN+rVV10": 1.4, "HSE06-D3(BJ)": 1.58, "rev-vdW-DF2": 1.46, "RPBE": 1.79, "ωB97M-V": 1.58}, {"member": "2", "note": "Its own record lists a doubt. Its largest rise ends at a product far above its lowest.", "r²SCAN+rVV10": 1.06, "HSE06-D3(BJ)": 0.82, "rev-vdW-DF2": 0.86, "RPBE": 0.61, "ωB97M-V": 0.94}], "agreement": {"margin": 0.03, "all methods but RPBE": {"on_each_member's_sign": {"agree": 3, "disagree": 0}, "on_each_pair's_order": {"agree": 3, "disagree": 0}}, "all methods": {"on_each_member's_sign": {"agree": 3, "disagree": 0}, "on_each_pair's_order": {"agree": 2, "disagree": 1}}, "HSE06-D3(BJ) against r²SCAN+rVV10": {"on_each_member's_sign": {"agree": 3, "disagree": 0}, "on_each_pair's_order": {"agree": 3, "disagree": 0}, "mean_difference": -0.0567, "mean_absolute_difference_as_percent_of_the_mean_size": 16.5, "mean_absolute_difference_in_changes_between_members_as_percent_of_their_mean_size": 64.6}, "rev-vdW-DF2 against r²SCAN+rVV10": {"on_each_member's_sign": {"agree": 3, "disagree": 0}, "on_each_pair's_order": {"agree": 3, "disagree": 0}, "mean_difference": -0.08, "mean_absolute_difference_as_percent_of_the_mean_size": 11.2, "mean_absolute_difference_in_changes_between_members_as_percent_of_their_mean_size": 40.0}, "ωB97M-V against r²SCAN+rVV10": {"on_each_member's_sign": {"agree": 3, "disagree": 0}, "on_each_pair's_order": {"agree": 3, "disagree": 0}, "mean_difference": -0.0267, "mean_absolute_difference_as_percent_of_the_mean_size": 13.7, "mean_absolute_difference_in_changes_between_members_as_percent_of_their_mean_size": 49.2}, "RPBE against r²SCAN+rVV10": {"on_each_member's_sign": {"agree": 3, "disagree": 0}, "on_each_pair's_order": {"agree": 2, "disagree": 1}, "mean_difference": 0.00667, "mean_absolute_difference_as_percent_of_the_mean_size": 28.7, "mean_absolute_difference_in_changes_between_members_as_percent_of_their_mean_size": 129.2}}}, {"quantity": "the reaction energy, in eV", "methods_and_checks": ["Plane-wave PAW DFT on slabs in the DFT code, with no zero-point terms. A learned potential proposed the structures, r²SCAN+rVV10 converged them, and any other method is a single point on those. This sort of step missed our check against measurements. Against 4 measured apparent activation energies, of silanes with silica's OH and of water with Al–CH₃, with zero-point terms added, r²SCAN+rVV10 was off by 0.27 eV on average (31% of their mean size), and too low in 2. On the same structures the error was 0.26 eV (30%) in HSE06-D3(BJ), 0.28 eV (33%) in rev-vdW-DF2, 0.48 eV (56%) in RPBE. Of 5 differences over 0.3 eV between those cases, r²SCAN+rVV10 had the right sign in 3, and was off by 0.45 eV (55%) on average. One reference was measured in supercritical CO₂, and one is our slope through two measured rates. No barrier of a metal precursor, or on a nitride, was checked. As a rough test of energies, one molecule's ligand exchanges in r²SCAN+rVV10 released this share of a whole cycle's measured heat, which includes the film's condensation: 72% for Al₂O₃. RPBE has no dispersion term, so can put a state that dispersion binds, as it does a large adsorbed molecule, far too high. The methods' agreement is therefore also counted without it."], "members": [{"member": "0", "note": "Its own record lists a doubt. Its barrier is out of a deeper well, in which a bond has already changed.", "r²SCAN+rVV10": -0.72, "HSE06-D3(BJ)": -0.99, "rev-vdW-DF2": -0.67, "RPBE": -0.07, "ωB97M-V": -0.79}, {"member": "1", "note": "Its own record lists a doubt.", "r²SCAN+rVV10": 0.45, "HSE06-D3(BJ)": 0.42, "rev-vdW-DF2": 0.44, "RPBE": 0.47, "ωB97M-V": 0.4}, {"member": "2", "note": "Its own record lists a doubt. Its largest rise ends at a product far above its lowest.", "r²SCAN+rVV10": 0.13, "HSE06-D3(BJ)": -0.11, "rev-vdW-DF2": -0.11, "RPBE": -0.56, "ωB97M-V": -0.01}], "agreement": {"margin": 0.03, "all methods but RPBE": {"on_each_member's_sign": {"agree": 2, "disagree": 1}, "on_each_pair's_order": {"agree": 3, "disagree": 0}}, "all methods": {"on_each_member's_sign": {"agree": 2, "disagree": 1}, "on_each_pair's_order": {"agree": 2, "disagree": 1}}, "HSE06-D3(BJ) against r²SCAN+rVV10": {"on_each_member's_sign": {"agree": 2, "disagree": 1}, "on_each_pair's_order": {"agree": 3, "disagree": 0}, "mean_difference": -0.18, "mean_absolute_difference_as_percent_of_the_mean_size": 41.5, "mean_absolute_difference_in_changes_between_members_as_percent_of_their_mean_size": 20.5}, "rev-vdW-DF2 against r²SCAN+rVV10": {"on_each_member's_sign": {"agree": 2, "disagree": 1}, "on_each_pair's_order": {"agree": 3, "disagree": 0}, "mean_difference": -0.0667, "mean_absolute_difference_as_percent_of_the_mean_size": 23.1, "mean_absolute_difference_in_changes_between_members_as_percent_of_their_mean_size": 24.8}, "ωB97M-V against r²SCAN+rVV10": {"on_each_member's_sign": {"agree": 2, "disagree": 0, "too_close_to_tell": 1}, "on_each_pair's_order": {"agree": 3, "disagree": 0}, "mean_difference": -0.0867, "mean_absolute_difference_as_percent_of_the_mean_size": 20.0, "mean_absolute_difference_in_changes_between_members_as_percent_of_their_mean_size": 7.7}, "RPBE against r²SCAN+rVV10": {"on_each_member's_sign": {"agree": 2, "disagree": 1}, "on_each_pair's_order": {"agree": 2, "disagree": 1}, "mean_difference": -0.00667, "mean_absolute_difference_as_percent_of_the_mean_size": 104.6, "mean_absolute_difference_in_changes_between_members_as_percent_of_their_mean_size": 114.5}}}]}